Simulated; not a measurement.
{"formula": "Y6Ag5Sb", "space_group": "Immm", "property": "Mössbauer parameters", "of": {"nucleus": "121Sb"}, "method": {"name": "r²SCAN", "program": "dft", "known_error": "In our tests its isomer shifts missed 16 measured ones by 0.5 mm/s on average, and its quadrupole couplings missed 83 measured ones of various elements, three of them Sb's, by 10% in the median."}, "notes": ["The parameters are for atoms at rest. Velocities are for the γ ray of 37.13 keV. The coupling is eQVzz, for the ground level's tabulated quadrupole moment Q of −543 mb (Stone, IAEA, INDC(NDS)-0833, 2021).", "The isomer shift is against InSb, from the density at the nucleus by a straight line that is fitted to the measured shifts of 16 sites. In our tests that line put InSb itself at +0.47 mm/s, and not at zero. How well it ranks similar crystals hasn't been tested.", "Spin–orbit coupling is left out, which can move the gradients at and beside Sb. In our tests it moved some heavy elements' by next to nothing, and Bi's in Bi₂Se₃ by over half."], "values": {"sites": {"Sb": {"isomer_shift_mm_per_s": 1.29, "quadrupole_coupling_mm_per_s": 1.43, "Vzz_1e21_V_per_m2": -3.25, "asymmetry": 0.62, "Vzz_axis": "along a"}}}, "structure": {"cell": {"a": 5.134, "b": 7.285, "c": 15.657}, "sites": [["Y", "4g", 0, 0.2452, 0], ["Y", "8l", 0, 0.2518, 0.3314], ["Ag", "2b", 0, 0.5, 0.5], ["Ag", "4i", 0, 0, 0.1662], ["Ag", "4j", 0.5, 0, 0.3229], ["Sb", "2c", 0.5, 0.5, 0]], "relaxed_in": "r²SCAN", "starting_structure": "a calculated one from the Alexandria database"}, "ground_state": {"method": "r²SCAN", "program": "dft", "energy_above_hull_meV_per_atom": 51, "magnetic_order": "none"}, "notes_on_the_results": {"notes": ["By Löwdin's projections, Sb's valence shell holds 1.52 s and 3.99 p electrons, of which the p orbital along the axis of Vzz holds 1.35 electrons, and the two across it 1.32 each on average. These counts move charge from anions to cations, so they compare only between sites with like neighbours, and to about 0.03 electron. In our tests an imbalance of under 0.2 electron followed the gradient poorly. In a few test crystals an s electron was worth about −19 mm/s of shift, and a p electron +1."]}, "run_times": {"this_property": ["r²SCAN single point with electric field gradients, 2 runs (12 atoms): 12 s (320 k-points) and 16 s (648 k-points) on 16 vCPUs (AMD EPYC).", "r²SCAN single point (12 atoms, 320 k-points): 16 s on 16 vCPUs (AMD EPYC).", "Together these used 12 vCPU-minutes."]}}